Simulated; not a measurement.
{"formula": "BaSrNi2O6", "space_group": "P-6m2", "property": "phonon spectrum", "method": {"name": "harmonic phonons by finite displacements in r²SCAN+U", "program": "Our DFT code for the forces and phonopy 4.13 for the interpolation, with our own scripts for the force constants and sums", "known_error": "In our tests of r²SCAN, 11 of 136 crystals with a measured structure had an imaginary mode, and in 7 crystals whose lowest mode was at 20i to 73i cm⁻¹, VASP's lay within 9 cm⁻¹ of it."}, "notes": ["The force constants are from frozen waves at 6 distinct wavevectors, on a superlattice that is at least 11 Å across.", "The LO–TO splitting is from Born charges and ε∞ found by perturbation theory in our DFT code with r²SCAN+U.", "The optical frequencies at Γ are without the shift of the longitudinal modes.", "The zone's boundary is listed only where a wave doubles the cell.", "The dispersion's lines are in the reciprocal axes of the conventional cell, and run from Γ up to the wave that doubles the primitive cell. A point with * is interpolated, which is least sure for the lowest branches, and can make a real mode imaginary. At ζ = 0 the longitudinal modes have their shift for that direction. A mode with * that lies below the lowest calculated one may be the interpolation's own error.", "A negative frequency is an imaginary one.", "The remaining notes are on the crystal's structure and ground state.", "In a compound of low-spin Fe, Co or Ni without moments, the gap in r²SCAN+U can be too wide as well as too narrow."], "caution": "Some of these results are doubtful; see the notes after them.", "structure": {"cell": {"a": 5.527, "c": 4.759}, "sites": [["Ba", "1a", 0, 0, 0], ["Sr", "1d", "1/3", "2/3", 0.5], ["Ni", "2i", "2/3", "1/3", 0.2498], ["O", "3j", 0.5162, 0.4838, 0], ["O", "3k", 0.8164, 0.1836, 0.5]], "relaxed_in": "r²SCAN+U (U = 2.4 eV on Ni)", "starting_structure": "a calculated one, made by putting other elements into a structure from the Materials Project or the Crystallography Open Database and relaxing it with the learned potential PET-OMat"}, "values": {"has_imaginary_modes": true, "most_imaginary_frequency_cm-1": -47, "most_imaginary_at": "M", "highest_frequency_cm-1": 677, "optical_frequencies_at_gamma_cm-1": [-38, 81, 117, 117, 148, 148, 149, 304, 304, 342, 350, 350, 434, 434, 437, 437, 469, 469, 489, 497, 537, 542, 542, 624, 624, 645, 664], "highest_longitudinal_frequency_at_gamma_cm-1": 675, "frequencies_at_zone_boundary_cm-1": {"M": [-47, 24, 63, 79, 97, 106, 148, 168, 170, 188, 307, 312, 350, 360, 382, 433, 435, 441, 454, 469, 474, 482, 483, 534, 540, 566, 623, 628, 644, 677], "L": [39, 57, 90, 102, 117, 132, 144, 166, 180, 195, 248, 310, 320, 325, 408, 434, 436, 462, 467, 472, 485, 496, 562, 578, 580, 593, 595, 596, 609, 616], "A": [54, 75, 75, 78, 85, 85, 141, 141, 180, 180, 223, 303, 320, 331, 413, 413, 436, 436, 464, 464, 486, 486, 564, 564, 580, 580, 599, 601, 650, 653]}, "dispersion_cm-1": {"(ζ, 0, 0)": {"ζ = 0": [-38, 0, 0, 0, 81, 117, 128, 148, 149, 217, 304, 304, 342, 350, 351, 434, 436, 437, 437, 469, 469, 489, 497, 537, 542, 543, 624, 645, 664, 675], "ζ = 1/4*": [-41, 9, 53, 73, 95, 106, 121, 147, 172, 205, 305, 308, 346, 355, 366, 434, 436, 439, 446, 469, 472, 486, 489, 536, 541, 553, 623, 639, 653, 676], "ζ = 1/2": [-47, 24, 63, 79, 97, 106, 148, 168, 170, 188, 307, 312, 350, 360, 382, 433, 435, 441, 454, 469, 474, 482, 483, 534, 540, 566, 623, 628, 644, 677]}, "(ζ, ζ, 0)": {"ζ = 0": [-38, 0, 0, 0, 81, 117, 128, 148, 149, 217, 304, 304, 342, 350, 351, 434, 436, 437, 437, 469, 469, 489, 497, 537, 542, 543, 624, 645, 664, 675], "ζ = 1/3*": [-48, 23, 62, 78, 118, 121, 140, 161, 164, 193, 308, 312, 363, 363, 371, 436, 440, 442, 449, 472, 474, 479, 482, 534, 549, 551, 627, 642, 652, 655], "ζ = 1/2": [-47, 24, 63, 79, 97, 106, 148, 168, 170, 188, 307, 312, 350, 360, 382, 433, 435, 441, 454, 469, 474, 482, 483, 534, 540, 566, 623, 628, 644, 677]}, "(0, 0, ζ)": {"ζ = 0": [0, 0, 0, 73, 93, 117, 117, 148, 148, 149, 304, 304, 342, 350, 350, 434, 434, 437, 437, 469, 469, 497, 534, 542, 542, 624, 624, 633, 645, 664], "ζ = 1/12*": [-4, -4, 36, 74, 103, 116, 116, 147, 147, 154, 291, 291, 340, 360, 360, 434, 434, 438, 438, 470, 470, 486, 542, 543, 543, 622, 622, 631, 646, 663], "ζ = 1/4": [20, 20, 56, 75, 112, 112, 142, 142, 183, 183, 236, 236, 327, 392, 392, 435, 435, 435, 450, 450, 478, 478, 546, 546, 569, 609, 609, 622, 649, 657], "ζ = 1/2": [54, 75, 75, 78, 85, 85, 141, 141, 180, 180, 223, 303, 320, 331, 413, 413, 436, 436, 464, 464, 486, 486, 564, 564, 580, 580, 599, 601, 650, 653]}}, "density_of_states": {"bin_width_cm-1": 40, "percent_of_modes": [3, 6, 9, 8, 5, 4, 3, 3, 4, 4, 8, 13, 5, 7, 7, 8, 4], "percent_imaginary": 0.3}, "mean_frequency_cm-1": null, "zero_point_energy_meV_per_atom": null, "vibrational_entropy_J_per_K_mol_atoms": null, "isochoric_heat_capacity_J_per_K_mol_atoms": null}, "ground_state": {"method": "r²SCAN+U", "program": "our DFT code", "energy_above_hull_meV_per_atom": 21, "magnetic_order": "none"}, "notes_on_the_results": {"notes": ["There are imaginary modes at 2 of the 6 wavevectors that were calculated. The lowest calculated mode is 47i cm⁻¹ at M. It has 50% of its kinetic energy on Ni and 45% on O, and moves the atoms mostly along c. So the crystal would distort at 0 K, unless zero-point motion prevents it. Heat can make such a structure stable, which harmonic phonons can't show.", "The sums over the modes don't count as values, since they need every mode to be real. With every imaginary mode, which is 0.3% of all, taken as a real one of the same size, the sums over the zone give a mean frequency of 357 cm⁻¹, a zero-point energy of 66.5 meV per atom, and at 298 K an entropy of 21.2 and a heat capacity of 18.9 J/(K·mol of atoms)."]}, "run_times": {"this_property": ["Our DFT code, r²SCAN+U single point (10 atoms, 288 k-points): 16 s on 4 vCPUs (AMD EPYC).", "Our DFT code, r²SCAN+U single point, 46 runs: from 10 s (10 atoms, 288 k-points) to 51 s (40 atoms, 72 k-points) on 16 vCPUs (AMD EPYC), summing to 21 min.", "Our DFT code, r²SCAN+U DFPT permittivity and Born charges with their ground state (10 atoms, 150 k-points, further k-points of its own for the field's response): 17 s on 16 vCPUs (AMD EPYC).", "phonopy, phonon spectrum and thermal properties from given force constants (10 atoms): 3 s on 4 vCPUs (AMD EPYC).", "phonopy, phonon density of states from given force constants (10 atoms): 2 s on 4 vCPUs (AMD EPYC).", "phonopy, phonon dispersion from given force constants (10 atoms): 2 s on 4 vCPUs (AMD EPYC).", "Together these used 5.6 vCPU-hours."]}}